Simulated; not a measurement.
{"formula": "WOBr4", "space_group": "I4", "property": "spontaneous polarisation and its reversal", "method": {"name": "r²SCAN+rVV10, by the Berry phase along a path from a relaxed non-polar structure, at 0 K", "program": "The DFT code, with our own scripts for that structure, the path, the branch and the barrier", "known_error": "In our tests on 22 ferroelectric phases, the polarisation at 0 K was typically 28% from the one measured at finite temperature and usually too high, by half or more in all five with barriers under 5 meV per atom. At worst it was 6.6 times the measured one in SrBi₂Ta₂O₉ and 3.5 times in Sn₂P₂S₆, or 1.9 and 2.3 times other published values, which we took up only after seeing those misses. No measurement tests the barrier or the field."}, "notes": ["The polarisation is the change from the reference, a non-polar structure halfway to the reversed crystal, on the one branch that the Berry phase follows over 5 points of a path from there to the crystal, which are interpolated and not relaxed. It is the charge that this route carries, and one that moves other atoms, or turns whole molecules, can give another size or the opposite sign.", "The reference was relaxed with its symmetry held, and is given with its own axes, origin and order of sites.", "The shifts of the crystal's sites run from the reference to the crystal, and are measured from the mean of the O atoms.", "The reference is the top of the path. Another route could be easier.", "The ideal field comes from the path's steepest slope of the energy against the polarisation, with the whole crystal turning over at once. Real crystals switch at far lower fields, by moving the walls between domains, if they don't break down first.", "References were sought only in the crystal's primitive cell. An antipolar order that needs a larger cell wasn't tried, and could lie far lower, even below the crystal.", "The values leave out spin–orbit coupling.", "The remaining notes are on the crystal's structure and ground state.", "The gap of a halide in r²SCAN+rVV10 is typically 25 to 35% too narrow, by our tests.", "With spin–orbit coupling a gap in r²SCAN+rVV10 is usually too narrow, so it needn't be nearer the real one than the gap without."], "caution": "Some of these results are doubtful; see the notes after them.", "structure": {"cell": {"a": 9.03, "c": 3.85}, "sites": [["W", "2a", 0, 0, 0], ["O", "2a", 0, 0, 0.4557], ["Br", "8c", 0.0715, 0.7388, 0.9377]], "relaxed_in": "r²SCAN+rVV10", "starting_structure": "a calculated one from the Materials Project"}, "values": {"spontaneous_polarisation_μC_per_cm2": 20.1, "switching_barrier_upper_bound_meV_per_atom": 6.2, "polar_well_depth_upper_bound_meV_per_atom": 6.2, "ideal_switching_field_upper_bound_MV_per_cm": 3.0, "its_components_along_the_axes_μC_per_cm2": {"c": 20.1}, "quanta_between_branches_μC_per_cm2": {"c": 39.3}, "shifts_along_the_polarisation_Å": {"W": 0.17, "O": 0.0, "Br": -0.07}, "reference_band_gap_eV": 1.19, "reference_energy_above_the_crystal_meV_per_atom": 6.2, "reference_structure": {"space_group": "I4/m", "cell": {"a": 9.1, "c": 3.759}, "sites": [["W", "2a", 0, 0, 0], ["O", "2b", 0, 0, 0.5], ["Br", "8h", 0.0718, 0.2608, 0]]}}, "ground_state": {"method": "r²SCAN+rVV10", "program": "dft", "energy_above_hull_meV_per_atom": 0, "magnetic_order": "none"}, "notes_on_the_results": {"notes": ["The path has a gap at every point that was calculated.", "The search went on to far references, which take a large shear, or a shift of over 1.2 Å for some atom or 0.56 Å as a root mean square, but any that DFT was given couldn't be relaxed, or changed too far as it relaxed."]}, "run_times": {"this_property": ["r²SCAN+rVV10 relaxation (6 atoms, 81 k-points, 7 steps): 14 s on 4 vCPUs (AMD EPYC).", "r²SCAN+rVV10 relaxation, 4 runs (6 atoms): from 8 s (320 k-points, 4 steps) to 18 s (72 k-points, 16 steps) on 16 vCPUs (AMD EPYC), summing to 59 s.", "r²SCAN+rVV10 single point with band energies, 2 runs (6 atoms, 81 k-points): 6 s (bands at 16 k-points) and 9 s (bands at 79 k-points) on 4 vCPUs (AMD EPYC).", "r²SCAN+rVV10 single point with Berry-phase polarisation, 5 runs (6 atoms, 9×9×9 k-mesh): 16 to 23 s each on 4 vCPUs (AMD EPYC), summing to 1.7 min.", "r²SCAN+rVV10 single point (6 atoms, 600 k-points): 10 s on 16 vCPUs (AMD EPYC).", "Together these used 27 vCPU-minutes."]}}